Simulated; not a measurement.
{"formula": "SrP2TeO8", "space_group": "P2_1/c", "property": "band gap under pressure", "method": {"name": "r²SCAN, from cells of slightly less and more volume with the shape and atoms relaxed, at 0 K", "program": "dft", "known_error": "In our tests of r²SCAN on nine mostly stiff crystals without moments, the gap's dE/d ln V was on average 1.0 eV from the measured one and its dE/dP 7 meV per GPa, though a soft crystal's error per GPa can be many times that."}, "notes": ["The slopes leave out spin–orbit coupling, which can change them.", "The remaining notes are on the crystal's structure and ground state.", "The gap in r²SCAN is typically 20 to 30% too narrow, by our tests.", "With spin–orbit coupling a gap in r²SCAN is usually too narrow, so it needn't be nearer the real one than the gap without."], "caution": "Some of these results are doubtful; see the notes after them.", "values": {"gap_slope_with_pressure_meV_per_GPa": 2.9, "gap_slope_with_log_volume_eV": -0.19, "least_direct_gap_slope_with_log_volume_eV": -0.19, "hydrostatic_bulk_modulus_GPa": 64.0}, "structure": {"cell": {"a": 10.566, "b": 7.234, "c": 8.355, "beta": 95.41}, "sites": [["Sr", "4e", 0.0906, 0.1614, 0.3151], ["P", "4e", 0.1493, 0.6643, 0.4636], ["P", "4e", 0.3499, 0.1163, 0.5677], ["Te", "4e", 0.3752, 0.677, 0.7524], ["O", "4e", 0.0657, 0.6661, 0.9436], ["O", "4e", 0.0932, 0.5032, 0.3681], ["O", "4e", 0.182, 0.6237, 0.6471], ["O", "4e", 0.2291, 0.2118, 0.5975], ["O", "4e", 0.2906, 0.7021, 0.4175], ["O", "4e", 0.3359, 0.0557, 0.387], ["O", "4e", 0.387, 0.5489, 0.1791], ["O", "4e", 0.4691, 0.2536, 0.0898]], "relaxed_in": "r²SCAN", "starting_structure": "a calculated one from the Open Quantum Materials Database"}, "ground_state": {"method": "r²SCAN", "program": "dft", "energy_above_hull_meV_per_atom": 0, "band_gap_eV": 4.81, "band_gap_with_spin_orbit_eV": 4.69, "magnetic_order": "none"}, "notes_on_the_results": {"notes": ["With 2% less and more volume (steps of 0.02 in ln V), and the shape and atoms relaxed, the pressure changes by +1.35 and −1.21 GPa, which is a bulk modulus of 64.0 GPa. Each 1% of volume changes a by 0.28%, b by 0.40% and c by 0.34%, and the angles too.", "The r²SCAN gap changes by +1 meV when squeezed and by −6 meV when stretched, so dE/d ln V is −0.19 eV and dE/dP is 2.9 meV per GPa. The two sides differ, so that slope is rough.", "The gap stays direct, so the least direct gap has nearly the same slope.", "A slope of under 1 eV in the volume is within the method's error, so even its sign is unsure.", "The remaining notes are on the crystal's structure and ground state.", "The ground state's band edges weren't searched for again with spin–orbit coupling, so its gap with that may be too wide."]}, "run_times": {"this_property": ["r²SCAN relaxation in a fixed cell, 7 runs (48 atoms, 75 k-points): from 33 s (4 steps) to 2.7 min (7 steps) on 16 vCPUs, summing to 7.6 min.", "r²SCAN single point with band energies, 3 runs (48 atoms, 18 k-points, bands at 40 k-points): 20 to 49 s each on 16 vCPUs, summing to 96 s.", "Together these used 2.4 vCPU-hours."]}}